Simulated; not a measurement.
{"formula": "GaAsO4", "space_group": "P3_121", "property": "relaxed structure and ground state", "method": {"name": "r²SCAN+rVV10", "program": "dft", "in_general": "The crystal is relaxed with density functional theory in a plane-wave PAW code, using r²SCAN+rVV10, with spin. That is r²SCAN, a meta-GGA functional, with the nonlocal rVV10 term for dispersion forces. DFT starts from a learned potential's guess (PET-MAD or PET-OMat) where that lies near the starting structure, and from the starting structure too where the guess goes far. A few collinear magnetic orders are tried wherever a moment survives, and the relaxation keeps the starting symmetry unless such an order lowers it. All this is at 0 K, for perfectly ordered crystals, without zero-point energy, spin–orbit coupling or a Hubbard U."}, "structure": {"cell": {"a": 4.929, "c": 11.384}, "sites": [["Ga", "3a", 0.4471, 0, "1/3"], ["As", "3b", 0.4441, 0, "5/6"], ["O", "6c", 0.0707, 0.6762, 0.2849], ["O", "6c", 0.0903, 0.6988, 0.7966]], "relaxed_in": "r²SCAN+rVV10", "starting_structure": "a measured one from the Crystallography Open Database", "before_relaxation": {"space_group": "P3_121", "cell": {"a": 4.993, "c": 11.366}, "sites": [["Ga", "3a", 0.4504, 0, "1/3"], ["As", "3b", 0.4499, 0, "5/6"], ["O", "6c", 0.091, 0.6915, 0.2859], ["O", "6c", 0.0955, 0.6965, 0.7912]]}}, "values": {"volume_Å3_per_atom": 13.31, "density_g_per_cm3": 4.34, "formation_energy_eV_per_atom": -1.686, "cohesive_energy_eV_per_atom": 4.6, "band_gap_eV": 4.1, "least_direct_gap_eV": 4.17, "magnetic_order": "none"}, "measured": ["Measured at 293 K: a = 4.993 Å and c = 11.366 Å (Revue de Chimie Minerale 20, 338, 1983; COD 1518033). The relaxed volume is 2.4% smaller. In the measured cell, the relaxed fractional coordinates put every atom within 0.10 Å of its measured place."], "notes_on_the_results": {"notes": ["Relaxed GaAsO₄: space group P3_121, 18 atoms in the primitive cell, 13.31 Å³ per atom, 4.34 g/cm³", "Neighbours: Ga has 4 O (2 at 1.83 and 2 at 1.84 Å) [GaO₄ tetrahedron, angles 104 to 114°]. As has 4 O (2 at 1.68 and 2 at 1.69 Å) [AsO₄ tetrahedron, angles 106 to 114°]. O1 has 1 As at 1.69 Å and 1 Ga at 1.83 Å (As–O–Ga 128°). O2 has 1 As at 1.68 Å and 1 Ga at 1.84 Å (As–O–Ga 126°).", "Formation energy: −1.686 eV per atom, from α-Ga (space group Cmce), grey As (space group R-3m) and O₂ molecules.", "Magnetism: no moments survive from a start with parallel spins.", "Band gap (r²SCAN+rVV10): 4.10 eV, indirect, from M to Γ. The least direct gap is 4.17 eV, at Γ."]}, "run_times": {"this_calculation": ["r²SCAN+rVV10 single point (18 atoms, 50 k-points, spin-polarised): 30 s on 4 vCPUs (Intel Xeon).", "r²SCAN+rVV10 single point (18 atoms, 243 k-points): 5 s on 16 vCPUs (AMD EPYC).", "r²SCAN+rVV10 relaxation (18 atoms, 50 k-points, 7 steps): 15 s on 16 vCPUs (AMD EPYC).", "r²SCAN+rVV10 single point with band energies (18 atoms, 50 k-points, bands at 52 k-points): 8 s on 16 vCPUs (AMD EPYC).", "r²SCAN+rVV10 single point with band energies (18 atoms, 50 k-points, bands at 23 k-points): 17 s on 4 vCPUs (AMD EPYC).", "Together these used 11 vCPU-minutes."]}}